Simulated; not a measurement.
{"formula": "MoRu3", "space_group": "P6_3/mmc", "property": "plasma frequency and Fermi velocity", "method": {"name": "r²SCAN", "program": "The DFT code and BoltzTraP2 26.3.1", "known_error": "In our tests on 28 metals, its plasma frequencies missed the measured ones by 13% in the median and were mostly too high, most of all in the magnets Fe and FeSn, at 1.7 and 2.6 times the measured."}, "notes": ["BoltzTraP2 interpolated the bands from 152 irreducible k-points. The sums over the Fermi surface are at 300 K, without spin–orbit coupling. The plasma frequency is Drude's, unscreened. All electrons are taken to have one mean free path λ, which isn't calculated. Correlations that make electrons heavier are left out."], "values": {"plasma_frequency_eV": 5.66, "rms_fermi_velocity_1e5_m_per_s": 4.14, "resistivity_times_mean_free_path_1e-16_ohm_m2": 6.94, "lowest_plasma_frequency_eV": 4.99, "highest_plasma_frequency_eV": 6.81, "resistivity_times_mean_free_path_along_best_axis_1e-16_ohm_m2": 4.69, "resistivity_times_mean_free_path_along_worst_axis_1e-16_ohm_m2": 9.13}, "structure": {"cell": {"a": 5.462, "c": 4.325}, "sites": [["Mo", "2c", "1/3", "2/3", 0.25], ["Ru", "6h", 0.8333, 0.6666, 0.25]], "relaxed_in": "r²SCAN", "starting_structure": "a calculated one from the Materials Project"}, "ground_state": {"method": "r²SCAN", "program": "dft", "energy_above_hull_meV_per_atom": 0, "magnetic_order": "none"}, "notes_on_the_results": {"notes": ["The plasma frequency is 4.99 eV in the ab plane and 6.81 along c, with a root mean square of 5.66.", "The resistivity times λ is 9.13 × 10⁻¹⁶ Ω m² in the ab plane and 4.69 along c, with a harmonic mean of 6.94."]}, "run_times": {"this_property": ["r²SCAN single point with band energies, 2 runs (8 atoms, 441 k-points): 10 s (bands at 72 k-points) and 13 s (bands at 152 k-points) on 4 vCPUs (AMD EPYC).", "r²SCAN single point with band energies (8 atoms, 441 k-points, bands at 320 k-points): 10 s on 16 vCPUs (AMD EPYC).", "BoltzTraP2, band interpolation and Boltzmann transport, 2 runs (8 atoms, 10 bands): 10 s (72 irreducible k-points) and 10 s (152 irreducible k-points) on 4 vCPUs (Intel Xeon).", "Together these used 5.5 vCPU-minutes."]}}